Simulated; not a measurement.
{"formula": "C9H6N6", "space_group": "P-1", "property": "band gap under pressure", "method": {"name": "r²SCAN+rVV10, from cells of slightly less and more volume with the shape and atoms relaxed, at 0 K", "program": "dft", "known_error": "In our tests of r²SCAN on nine mostly stiff crystals without moments, the gap's dE/d ln V was on average 1.0 eV from the measured one and its dE/dP 7 meV per GPa, though a soft crystal's error per GPa can be many times that."}, "notes": ["Its molecules, chains or layers are only weakly bound to one another, so the modulus, and any slope per GPa, is rough.", "The remaining notes are on the crystal's structure and ground state.", "In a crystal of molecules, the gap in r²SCAN+rVV10 was typically 35 to 45% narrower than by G₀W₀ in our tests."], "structure": {"cell": {"a": 6.991, "b": 8.226, "c": 8.738, "alpha": 100.91, "beta": 112.72, "gamma": 109.93}, "sites": [["C", "2i", 0.0371, 0.321, 0.4606], ["C", "2i", 0.1273, 0.8218, 0.699], ["C", "2i", 0.145, 0.8932, 0.4725], ["C", "2i", 0.1781, 0.9773, 0.2183], ["C", "2i", 0.3242, 0.5949, 0.0382], ["C", "2i", 0.3276, 0.1391, 0.2223], ["C", "2i", 0.3311, 0.579, 0.1929], ["C", "2i", 0.4129, 0.1854, 0.4928], ["C", "2i", 0.4174, 0.1417, 0.7591], ["H", "2i", 0.0431, 0.846, 0.1134], ["H", "2i", 0.1667, 0.4553, 0.4851], ["H", "2i", 0.1798, 0.8382, 0.8364], ["H", "2i", 0.2176, 0.49, 0.9046], ["H", "2i", 0.2423, 0.4671, 0.2253], ["H", "2i", 0.3467, 0.1693, 0.1123], ["N", "2i", 0.0249, 0.2756, 0.6025], ["N", "2i", 0.235, 0.0069, 0.3952], ["N", "2i", 0.2446, 0.9625, 0.6552], ["N", "2i", 0.474, 0.2689, 0.3944], ["N", "2i", 0.4825, 0.7706, 0.0693], ["N", "2i", 0.5002, 0.249, 0.6746]], "relaxed_in": "r²SCAN+rVV10", "starting_structure": "a measured one from the Crystallography Open Database"}, "values": {"gap_slope_with_pressure_meV_per_GPa": -154, "gap_slope_with_log_volume_eV": 1.96, "least_direct_gap_slope_with_log_volume_eV": 1.86, "hydrostatic_bulk_modulus_GPa": 12.7}, "ground_state": {"method": "r²SCAN+rVV10", "program": "dft", "energy_above_hull_meV_per_atom": 249, "band_gap_eV": 3.55, "magnetic_order": "none"}, "notes_on_the_results": {"notes": ["With 2% less and more volume (steps of 0.02 in ln V), and the shape and atoms relaxed, the pressure changes by +0.28 and −0.23 GPa, which is a bulk modulus of 12.7 GPa. Each 1% of volume changes a by 0.54%, b by 0.30% and c by 0.26%, and the angles too.", "The r²SCAN+rVV10 gap changes by −39 meV when squeezed and by +39 meV when stretched, so dE/d ln V is 1.96 eV and dE/dP is −154.1 meV per GPa.", "The least direct gap changes by −37 meV when squeezed and by +37 meV when stretched, so its dE/d ln V is 1.86 eV and its dE/dP is −146.8 meV per GPa."]}, "run_times": {"this_property": ["r²SCAN+rVV10 relaxation in a fixed cell, 11 runs (42 atoms, 120 k-points): from 29 s (1 step) to 2.4 min (9 steps) on 16 vCPUs (Intel Xeon), summing to 14 min.", "r²SCAN+rVV10 single point with band energies, 3 runs (42 atoms, 36 k-points): from 13 s (bands at 38 k-points) to 19 s (bands at 75 k-points) on 16 vCPUs (Intel Xeon), summing to 50 s.", "Together these used 3.9 vCPU-hours."]}}